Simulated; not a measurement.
{"series": "Ions by the loss of N2 from Ru(CO)ₙ(N2), in the gas", "what_changes": "the number of CO ligands, n", "about": "These values are gathered from the members' own records, and the series may have further members that aren't given here. A pair of members is compared in the methods that have both. The methods disagree on it if two put it in opposite orders, each by more than any stated margin, and it's otherwise too close to tell if one is within that margin. Signs are counted likewise. A percentage is null where the mean size is within the margin. Agreement between methods doesn't show that they're right.", "quantities": [{"quantity": "the threshold at 0 K of dissociative ionisation, in eV", "methods_and_checks": ["A threshold is the least energy that an electron has to bring for the parts at rest, with no barrier or resonance calculated, and a negative one means that the step gives out energy. Single points in PySCF, in a triple-zeta basis with diffuse functions (quadruple zeta for CCSD(T)), on ωB97X-D3(BJ) structures, with a shared spin–orbit shift and, unless the value is vertical, zero-point energy. A member may never have been made. Each ion has the lowest form that any start reached. Other isomers weren't searched for, and may lie lower. The check that follows covers only the members that are marked as within it. On 16 measured thresholds of dissociative ionisation (of halomethanes, three hydrides and three carbonyls), ωB97M-V is off by a mean of 0.25 eV (2.1%), which passes the limit of 3% that was set beforehand, as do its trends."], "members": [{"member": "e⁻ + Ru(N2) → Ru⁺ + N2 + 2 e⁻", "note": "CCSD(T) is unsure, since its triples move it by 0.61 eV for this value. One determinant may give only part of the spin–orbit lowering of the free Ru⁺, so thresholds that produce it may be too high.", "ωB97M-V": 7.46, "PBE0-D3(BJ)": 8.0, "r²SCAN-D4": 8.47, "B2GP-PLYP-D3(BJ)": 7.88, "CCSD(T)": 7.67}, {"member": "e⁻ + Ru(CO)(N2) → Ru(CO)⁺ + N2 + 2 e⁻", "ωB97M-V": 8.16, "PBE0-D3(BJ)": 8.55, "r²SCAN-D4": 8.88, "B2GP-PLYP-D3(BJ)": 8.6, "CCSD(T)": 8.33}, {"member": "e⁻ + Ru(CO)2(N2) → Ru(CO)2⁺ + N2 + 2 e⁻", "note": "ωB97M-V is 0.47 eV from CCSD(T) for this value, so the main value is unsure.", "ωB97M-V": 7.98, "PBE0-D3(BJ)": 8.36, "r²SCAN-D4": 8.6, "B2GP-PLYP-D3(BJ)": 8.75, "CCSD(T)": 8.46}, {"member": "e⁻ + Ru(CO)3(N2) → Ru(CO)3⁺ + N2 + 2 e⁻", "note": "ωB97M-V is 0.45 eV from CCSD(T) for this value, so the main value is unsure. CCSD(T) is unsure, since its triples move it by 0.61 eV for this value.", "ωB97M-V": 7.96, "PBE0-D3(BJ)": 8.4, "r²SCAN-D4": 8.69, "B2GP-PLYP-D3(BJ)": 8.76, "CCSD(T)": 8.41}, {"member": "e⁻ + Ru(CO)4(N2) → Ru(CO)4⁺ + N2 + 2 e⁻", "note": "ωB97M-V lies 0.40 eV outside the other functionals' range for this value, so the main value is unsure. In smaller compounds of transition metals where it did so, CCSD(T) usually lay towards the others.", "ωB97M-V": 7.44, "PBE0-D3(BJ)": 7.84, "r²SCAN-D4": 8.15, "B2GP-PLYP-D3(BJ)": 8.15}], "agreement": {"margin": 0.05, "all methods": {"on_each_member's_sign": {"agree": 5, "disagree": 0}, "on_each_pair's_order": {"agree": 6, "disagree": 3, "too_close_to_tell": 1}}, "PBE0-D3(BJ) against ωB97M-V": {"on_each_member's_sign": {"agree": 5, "disagree": 0}, "on_each_pair's_order": {"agree": 8, "disagree": 0, "too_close_to_tell": 2}, "mean_difference": 0.43, "mean_absolute_difference_as_percent_of_the_mean_size": 5.5, "mean_absolute_difference_in_changes_between_members_as_percent_of_their_mean_size": 18.9}, "r²SCAN-D4 against ωB97M-V": {"on_each_member's_sign": {"agree": 5, "disagree": 0}, "on_each_pair's_order": {"agree": 8, "disagree": 0, "too_close_to_tell": 2}, "mean_difference": 0.758, "mean_absolute_difference_as_percent_of_the_mean_size": 9.7, "mean_absolute_difference_in_changes_between_members_as_percent_of_their_mean_size": 40.8}, "B2GP-PLYP-D3(BJ) against ωB97M-V": {"on_each_member's_sign": {"agree": 5, "disagree": 0}, "on_each_pair's_order": {"agree": 6, "disagree": 2, "too_close_to_tell": 2}, "mean_difference": 0.628, "mean_absolute_difference_as_percent_of_the_mean_size": 8.1, "mean_absolute_difference_in_changes_between_members_as_percent_of_their_mean_size": 55.6}, "CCSD(T) against ωB97M-V": {"on_each_member's_sign": {"agree": 4, "disagree": 0}, "on_each_pair's_order": {"agree": 3, "disagree": 2, "too_close_to_tell": 1}, "mean_difference": 0.328, "mean_absolute_difference_as_percent_of_the_mean_size": 4.2, "mean_absolute_difference_in_changes_between_members_as_percent_of_their_mean_size": 55.2}}}, {"quantity": "the threshold at 0 K of dissociative attachment, with the electron on what remains, in eV", "methods_and_checks": ["A threshold is the least energy that an electron has to bring for the parts at rest, with no barrier or resonance calculated, and a negative one means that the step gives out energy. Single points in PySCF, in a triple-zeta basis with diffuse functions (quadruple zeta for CCSD(T)), on ωB97X-D3(BJ) structures, with a shared spin–orbit shift and, unless the value is vertical, zero-point energy. A member may never have been made. Each ion has the lowest form that any start reached. Other isomers weren't searched for, and may lie lower. Thresholds of attachment aren't checked against measurements."], "members": [{"member": "e⁻ + Ru(N2) → Ru⁻ + N2", "note": "One determinant may give only part of the spin–orbit lowering of the free Ru⁻, so thresholds that produce it may be too high.", "ωB97M-V": -0.37, "PBE0-D3(BJ)": -0.08, "r²SCAN-D4": 0.12, "B2GP-PLYP-D3(BJ)": -0.14, "CCSD(T)": -0.57}, {"member": "e⁻ + Ru(CO)(N2) → Ru(CO)⁻ + N2", "note": "ωB97M-V is 0.37 eV from CCSD(T) for this value, so the main value is unsure. In the reference determinant of CCSD(T), Ru(CO)⁻ is a mixture of spins (⟨S²⟩ is 1.14, against 0.75 for a pure doublet), which makes CCSD(T) and B2GP-PLYP-D3(BJ) less sure.", "ωB97M-V": -0.15, "PBE0-D3(BJ)": -0.07, "r²SCAN-D4": -0.11, "B2GP-PLYP-D3(BJ)": -0.16, "CCSD(T)": -0.53}, {"member": "e⁻ + Ru(CO)2(N2) → Ru(CO)2⁻ + N2", "ωB97M-V": -0.41, "PBE0-D3(BJ)": -0.46, "r²SCAN-D4": -0.5, "B2GP-PLYP-D3(BJ)": -0.45, "CCSD(T)": -0.5}, {"member": "e⁻ + Ru(CO)3(N2) → Ru(CO)3⁻ + N2", "ωB97M-V": -0.78, "PBE0-D3(BJ)": -0.88, "r²SCAN-D4": -1.0, "B2GP-PLYP-D3(BJ)": -1.02, "CCSD(T)": -0.92}, {"member": "e⁻ + Ru(CO)4(N2) → Ru(CO)4⁻ + N2", "ωB97M-V": -1.4, "PBE0-D3(BJ)": -1.56, "r²SCAN-D4": -1.69, "B2GP-PLYP-D3(BJ)": -1.6}], "agreement": {"margin": 0.05, "all methods": {"on_each_member's_sign": {"agree": 4, "disagree": 1}, "on_each_pair's_order": {"agree": 7, "disagree": 2, "too_close_to_tell": 1}}, "PBE0-D3(BJ) against ωB97M-V": {"on_each_member's_sign": {"agree": 5, "disagree": 0}, "on_each_pair's_order": {"agree": 8, "disagree": 0, "too_close_to_tell": 2}, "mean_difference": 0.012, "mean_absolute_difference_as_percent_of_the_mean_size": 21.9, "mean_absolute_difference_in_changes_between_members_as_percent_of_their_mean_size": 37.1}, "r²SCAN-D4 against ωB97M-V": {"on_each_member's_sign": {"agree": 4, "disagree": 1}, "on_each_pair's_order": {"agree": 8, "disagree": 1, "too_close_to_tell": 1}, "mean_difference": -0.014, "mean_absolute_difference_as_percent_of_the_mean_size": 36.3, "mean_absolute_difference_in_changes_between_members_as_percent_of_their_mean_size": 62.5}, "B2GP-PLYP-D3(BJ) against ωB97M-V": {"on_each_member's_sign": {"agree": 5, "disagree": 0}, "on_each_pair's_order": {"agree": 8, "disagree": 0, "too_close_to_tell": 2}, "mean_difference": -0.052, "mean_absolute_difference_as_percent_of_the_mean_size": 23.2, "mean_absolute_difference_in_changes_between_members_as_percent_of_their_mean_size": 38.8}, "CCSD(T) against ωB97M-V": {"on_each_member's_sign": {"agree": 4, "disagree": 0}, "on_each_pair's_order": {"agree": 3, "disagree": 0, "too_close_to_tell": 3}, "mean_difference": -0.203, "mean_absolute_difference_as_percent_of_the_mean_size": 47.4, "mean_absolute_difference_in_changes_between_members_as_percent_of_their_mean_size": 48.2}}}]}